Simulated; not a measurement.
{"formula": "Nb4Zn", "space_group": "Fmmm", "property": "Bader charges", "method": {"name": "r²SCAN, with Bader's analysis of the density", "program": "our DFT code", "known_error": "In our tests on over 100 crystals, our DFT code's and VASP's mean charges of an element differed by 0.01 e in the median, and by about 0.3 e at most, in perchlorates, where our DFT code's match a calculation with all the electrons."}, "notes": ["Sites are numbered by element in the order of the structure's list, and are given only where an element's atoms differ by 0.05 e or more.", "A Bader charge is not an oxidation state: in a salt it's usually smaller, and in an alloy it also counts how the atoms share the space.", "Our own script averages the atoms' charges, and gives any maximum of the density on a bond between two like atoms of a non-metal or metalloid to those atoms.", "Electrons between the atoms, as in an electride, count as an atom's unless the density has a maximum there."], "values": {"mean_charges_e": {"Nb": 0.12, "Zn": -0.47}, "charges_of_unlike_sites_e": {"Nb1": 0.03, "Nb2": 0.2}, "mean_basin_volumes_Å3": {"Nb": 17.6, "Zn": 16.2}}, "structure": {"cell": {"a": 3.403, "b": 4.366, "c": 23.286}, "sites": [["Nb", "8i", 0, 0, 0.1983], ["Nb", "8i", 0, 0, 0.4047], ["Zn", "4a", 0, 0, 0]], "relaxed_in": "r²SCAN", "starting_structure": "a calculated one, made by putting other elements into a structure from the Materials Project or the Crystallography Open Database and relaxing it with the learned potential PET-OMat"}, "ground_state": {"method": "r²SCAN", "program": "our DFT code", "energy_above_hull_meV_per_atom": 48, "magnetic_order": "none"}, "run_times": {"this_property": ["Our DFT code, r²SCAN single point with Bader charges (5 atoms, 1,152 k-points): 21 s on 4 vCPUs (AMD EPYC)."]}}